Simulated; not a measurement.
{"formula": "Ag4AuGa3", "space_group": "I4/mmm", "property": "optical response and colour of a metal", "method": {"name": "r²SCAN", "program": "dft", "known_error": "In our tests on 21 metals, its reflectance near 633 nm missed the measured one by 4 percentage points in the median, but by 19 to 28 in copper, TiN and AuAl₂, and in an earlier test by 38 in VN."}, "notes": ["The spectrum is that of independent particles, without local fields or spin–orbit coupling. The free electrons' damping isn't calculated, but taken as 0.1 eV. The transitions between bands are smeared by 0.1 eV, and their lifetimes, which would smooth peaks and dips, are left out.", "A reflectance is a flat surface's at normal incidence, and the colour is that of its mirror reflection in daylight. They and ε are means over polarisations. The film is free-standing and has that mean ε, and the sunlight is AM1.5G. The sphere is far smaller than the wavelength, and a value for a range is a mean over photon energy.", "r²SCAN puts the filled d bands of Ag too high, so any transitions from them begin too low, in a true metal by some tenths of an eV.", "The lowest plasmon is taken as the first energy at which ε₁ rises through zero with an ε₂ under 2, or under 5 if that zero is sharp. The strongest peak of energy loss can lie far higher. Over 8 eV ε₁ often grazes zero, so the plasmon can be many eV wide, and another zero could have counted. Its energy hasn't been tested against measurement."], "values": {"unscreened_plasma_energy_of_free_electrons_eV": 7.91, "least_unscreened_plasma_energy_over_polarisations_eV": 6.86, "polarisation_of_plasmon_and_onset": "across c", "lowest_plasmon_eV": 10.05, "interband_onset_eV": null, "reflectance_percent": {"450 nm": 78, "550 nm": 79, "633 nm": 82, "650 nm": 82}, "permittivity_at_633_nm": {"ε1": -24, "ε2": 14}, "interband_ε2": {"0.5 eV": 48, "0.75 eV": 59, "1 eV": 48, "1.25 eV": 33, "1.5 eV": 26, "2 eV": 13, "3 eV": 5.0, "5 eV": 4.8}, "plasmonic_quality_−ε1/ε2_at_633_nm": 1.7, "colour_CIELAB": {"L*": 91, "a*": 2, "b*": 2, "C*": 2}, "sunlight_absorbed_by_an_opaque_piece_percent": 18, "daylight_through_a_10_nm_film_percent": 25, "width_of_hyperbolic_range_eV": 0.0, "absorption_of_a_small_sphere_in_water_um2_per_um3": {"400 to 700 nm": 13, "700 to 1350 nm": 1.9}, "mean_interband_ε2_from_800_to_2500_nm": 44}, "structure": {"cell": {"a": 4.012, "c": 16.86}, "sites": [["Ag", "8g", 0, 0.5, 0.1278], ["Au", "2a", 0, 0, 0], ["Ga", "2b", 0, 0, 0.5], ["Ga", "4e", 0, 0, 0.2495]], "relaxed_in": "r²SCAN", "starting_structure": "a calculated one from the Alexandria database"}, "ground_state": {"method": "r²SCAN", "program": "dft", "energy_above_hull_meV_per_atom": 107, "magnetic_order": "none"}, "notes_on_the_results": {"notes": ["The free electrons' plasma energy is 7.91 eV (8.4 across c and 6.9 along c). The plasmon is given for light polarised across c, where the crystal conducts best. With the transitions between bands, the lowest plasmon lies at 10.05 eV, where that polarisation's ε₁ rises through zero and ε₂, with the free electrons' part, is 1.8.", "For light polarised across c, the ε₂ of the transitions between bands is already over 1 at 0.3 eV, the lowest energy that is looked at, so no onset is given. A clear window, in which it stays under 1 just above the plasmon, is looked for only where the plasmon lies under 5 eV.", "At 633 nm, by axis, ε is −26 + 13i across c and −18 + 16i along c. Depending on the polarisation, it reflects 85% across c and 75% along c, a contrast of 10 points.", "The absorption of a small sphere of it in water has no strong, clear peak between 0.5 and 5 eV, but rises to 103 μm² per μm³ by 5 eV. The sphere's plasmon needs ε₁ near −3.5 and a small ε₂."]}, "run_times": {"this_property": ["r²SCAN single point with independent-particle optics (8 atoms, 512 k-points, 110 bands, k·p interpolation between the k-points): 90 s on 4 vCPUs (Intel Xeon)."]}}